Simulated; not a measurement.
{"formula": "Y6Ag5Sb", "space_group": "Immm", "property": "Bader charges", "method": {"name": "r²SCAN, with Bader's analysis of the density", "program": "our DFT code", "known_error": "In our tests on over 100 crystals, our DFT code's and VASP's mean charges of an element differed by 0.01 e in the median, and by about 0.3 e at most, in perchlorates, where our DFT code's match a calculation with all the electrons."}, "notes": ["Sites are numbered by element in the order of the structure's list, and are given only where an element's atoms differ by 0.05 e or more.", "A Bader charge is not an oxidation state: in a salt it's usually smaller, and in an alloy it also counts how the atoms share the space.", "Our own script averages the atoms' charges, and gives any maximum of the density on a bond between two like atoms of a non-metal or metalloid to those atoms.", "Electrons between the atoms, as in an electride, count as an atom's unless the density has a maximum there.", "The values leave out spin–orbit coupling."], "structure": {"cell": {"a": 5.134, "b": 7.285, "c": 15.657}, "sites": [["Y", "4g", 0, 0.2452, 0], ["Y", "8l", 0, 0.2518, 0.3314], ["Ag", "2b", 0, 0.5, 0.5], ["Ag", "4i", 0, 0, 0.1662], ["Ag", "4j", 0.5, 0, 0.3229], ["Sb", "2c", 0.5, 0.5, 0]], "relaxed_in": "r²SCAN", "starting_structure": "a calculated one from the Alexandria database"}, "values": {"mean_charges_e": {"Y": 1.59, "Ag": -1.55, "Sb": -1.81}, "charges_of_unlike_sites_e": {"Ag1": -1.47, "Ag2": -1.64, "Ag3": -1.49}, "mean_basin_volumes_Å3": {"Y": 17.3, "Ag": 30.4, "Sb": 37.2}}, "ground_state": {"method": "r²SCAN", "program": "our DFT code", "energy_above_hull_meV_per_atom": 51, "magnetic_order": "none"}, "run_times": {"this_property": ["Our DFT code, r²SCAN single point with Bader charges (12 atoms, 320 k-points): 15 s on 16 vCPUs (AMD EPYC)."]}}